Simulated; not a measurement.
{"series": "The electrons' wind on dissolved Nb in conductors for wiring", "what_changes": "the conductor, and the jump where it has several", "about": "These values are gathered from the members' own records, and the series may have further members that aren't given here. A pair of members is compared in the methods that have both. The methods disagree on it if two put it in opposite orders, each by more than any stated margin, and it's otherwise too close to tell if one is within that margin. Signs are counted likewise. A percentage is null where the mean size is within the margin. Agreement between methods doesn't show that they're right.", "quantities": [{"quantity": "the wind's coefficient K, in µΩ·cm, for a current along the jump", "methods_and_checks": ["By our own script, with one relaxation time, on Hamiltonians from plane-wave PAW DFT, for a named jump into a vacancy in the bulk. K is the current's work over the whole jump, divided by the jump's length, the charge e and the current density. It's negative where the atom is pushed along the electrons' flow, towards the anode, and K over the metal's resistivity is the wind's part of this jump's effective charge Z*. The field's direct force isn't in it. An element's measured Z* combines all the jumps that carry it through the crystal, and a solute's also has the flow of vacancies around it. This method missed its lab check. Against 14 firmly measured effective charges times resistivities, nearly all in noble or simple metals, the main method had the wrong sign in 1 (sodium, whose cold cell distorted), and erred by a factor of 1.7 on average, with a wrong sign counted as tenfold. Against 14 less certain ones it had the wrong sign in 4, and the factor was 3.3. In transition metals its sign was wrong in 3 of 4. Most measurements include the direct force, and laboratories differ severalfold. We found none for Ru, Mo, Rh, Ir, W or a compound."], "members": [{"member": "Nb's jump of 2.53 Å along [0 0.5 0.5] in Cu", "note": "Even the cell's outer half moves by 0.06 Å (rms), so the strain fills the cell. ", "r²SCAN": -661.0, "PBEsol": -664.0, "RPBE": -715.0, "LAK": -688.0}, {"member": "Nb's jump of 2.64 Å along [0.33 0.67 0.5] in Ru", "note": "With its copies this jump leads through the whole crystal. For a current along c, r²SCAN gives 108. For a current across c, r²SCAN gives 134. K's real sign may be the opposite, since this method often had the wrong sign against the few, uncertain measurements in transition metals.", "r²SCAN": 117.0, "PBEsol": 108.0, "RPBE": 114.0, "LAK": 130.0}, {"member": "Nb's jump of 2.69 Å along [0 0.5 0.5] in Rh", "note": "K's real sign may be the opposite, since this method often had the wrong sign against the few, uncertain measurements in transition metals.", "r²SCAN": 100.0, "PBEsol": 105.0, "RPBE": 106.0, "LAK": 93.0}, {"member": "Nb's jump of 2.70 Å along [1 1 0] in Ru", "note": "With its copies this jump leads only within layers. K's real sign may be the opposite, since this method often had the wrong sign against the few, uncertain measurements in transition metals.", "r²SCAN": 108.0, "PBEsol": 102.0, "RPBE": 109.0, "LAK": 119.0}, {"member": "Nb's jump of 2.72 Å along [0 0.5 0.5] in Ir", "note": "K's real sign may be the opposite, since this method often had the wrong sign against the few, uncertain measurements in transition metals.", "r²SCAN": 131.0, "PBEsol": 134.0, "RPBE": 135.0, "LAK": 132.0}, {"member": "Nb's jump of 2.73 Å along [0.5 0.5 0.5] in Mo", "note": "K's real sign may be the opposite, since this method often had the wrong sign against the few, uncertain measurements in transition metals.", "r²SCAN": 76.0, "PBEsol": 80.0, "RPBE": 82.0, "LAK": 76.0}, {"member": "Nb's jump of 2.86 Å along [0.5 0.5 0.5] in Ta", "note": "K's real sign may be the opposite, since this method often had the wrong sign against the few, uncertain measurements in transition metals.", "r²SCAN": 124.0, "PBEsol": 126.0, "RPBE": 124.0, "LAK": 96.0}, {"member": "Nb's jump of 2.74 Å along [0.5 0.5 0.5] in W", "note": "K's real sign may be the opposite, since this method often had the wrong sign against the few, uncertain measurements in transition metals.", "r²SCAN": 27.0, "PBEsol": 55.0, "RPBE": 43.0, "LAK": 12.0}, {"member": "Nb's jump of 2.83 Å along [0 0.5 0.5] in Al", "r²SCAN": -1220.0, "PBEsol": -1237.0, "RPBE": -1229.0, "LAK": -1215.0}, {"member": "Nb's jump of 2.58 Å along [0.5 0.5 0.5] in V"}, {"member": "Nb's jump of 2.77 Å along [0 0.5 0.5] in Pd"}, {"member": "Nb's jump of 2.79 Å along [0 0.5 0.5] in Pt"}, {"member": "Nb's jump of 2.90 Å along [0 0.5 0.5] in Ag", "note": "The search found moments, which the wind's runs have, but the path was relaxed without them.", "r²SCAN": -727.0, "PBEsol": -954.0, "RPBE": -805.0}, {"member": "Nb's jump of 2.92 Å along [0 0.5 0.5] in Au", "note": "The band itself, on fewer k-points, had its top at 1.24 eV. The search found moments, which the wind's runs have, but the path was relaxed without them. Even the cell's outer half moves by 0.07 Å (rms), so the strain fills the cell. ", "r²SCAN": -647.0, "PBEsol": -763.0, "RPBE": -787.0}]}]}